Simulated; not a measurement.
{"step": "AlClI3* → AlI3* + Cl*", "face": "θ-CuAl₂(101)", "about": "Part of a network of reactions for the thermal atomic layer deposition of CuAl2 on itself. The slab was cut from the crystal at rev-vdW-DF2's lattice (a = 6.044, c = 4.870 Å), and is 6.3 Å thick, with its lowest 42% of atoms held and Al and Cu outermost. In rev-vdW-DF2 its surface energy is 20% above that of the lowest face that was tried, (001), at chemical potentials midway between those of the film's equilibria with its two neighbouring solids. In rev-vdW-DF2's tests of this slab with Cl, CO and an adatom, a finer k-mesh than the energies' moved an energy of adsorption by up to 0.03 eV (2.5%), a wider cell (where the site was the same) by 0.01 eV (1.1%), and more held layers by 0.11 eV (10.4%), where the percentages are of those energies' mean size. By rev-vdW-DF2's static energies this ending would take up more Al even at the film's Al-poor limit, so a lone fragment here binds to a face that would probably be partly covered. The film is taken to be this form of the crystal, though it may grow in another, or be amorphous.", "method": "Plane-wave PAW DFT in our DFT code. rev-vdW-DF2 made the structures and vibrations, from starts that learned potentials proposed, and r²SCAN+rVV10, optB88-vdW and RPBE are single points on those structures. optB88-vdW is close kin to rev-vdW-DF2, so their agreement shows little, and RPBE has no dispersion, so it binds large fragments too weakly. A star marks what is adsorbed. Each fragment is alone in its cell on a clean face, where a film that grows is crowded and rough. Energies are electronic, with no zero-point energy unless they say so. The slab is Al48Cu24, with its lowest 30 atoms held, in a cell of 1.41 nm² by 25 Å, with a dipole correction. Its k-mesh is 2×2 shifted for structures and 3×3 shifted for energies, which are extrapolated from a Gaussian smearing of 0.2 eV. Each energy had a search for lower electronic states. rev-vdW-DF2's also tested for a magnet, and the other methods have spin only where it found one. Wavenumbers are with the slab held still, so by the reduced mass the stretch of a bond to one of its atoms is too low, by up to about half where that atom is much the lighter. Reactants and products are each at their lowest found, and apart, from runs that aren't among those timed here. For a metal complex that any cycle doses, a whole silane, H2, O2, O3 and N2O, that is only among the forms in which it lands from the gas. Atoms count as bonded within 1.22 times the sum of their covalent radii plus 0.1 Å, and hollows of different stacking aren't told apart.", "search": "The learned potential PET-MAD began 36 scans and 80 guesses with the bonds half made, and refined the lowest. Another learned potential climbed from 32 copies of the lowest tops. DFT tried 1 of the lowest paths, and a lower one may exist. Moves between sites and conformers are taken to be faster than the step. One calculator jumped between all these structures, which is the likely cause of any warning on its trajectory's energy.", "known_errors": ["Against 15 barriers of small molecules on Ru, Rh, Ir and NiAl, derived from measurements (three are those of functionals that match molecular beams, one of them RPBE), the mean absolute error was 0.41 eV (46% of the mean size) in rev-vdW-DF2, 0.50 (55%) in r²SCAN+rVV10, 0.35 (39%) in optB88-vdW and 0.16 (18%) in RPBE. On average rev-vdW-DF2 put the 7 from the gas 0.56 eV (77%) too low, the 5 splittings on the surface 0.29 eV (31%) too low and the 3 recombinations 0.28 eV (22%) too high. In rev-vdW-DF2, 29 differences between them of over 0.2 eV (0.87 on average) were 58% off, and 86% had the right sign. So rev-vdW-DF2 missed our pass mark (0.2 eV and 25%, with differences under 50% off and 85% right in sign). RPBE met it. Trends between faces are barely tested. No measured case had a halogen, a precursor or a large ligand, or was on Mo or a silicide.", "In all 26 whole reactions that were checked against tabulated enthalpies (of metal halides, carbonyls and RuO₄), all four methods put the way from the gaseous precursor to the film too far uphill, by a mean 1.6 to 1.9 eV a molecule (47% to 57% of the mean size). Their spread doesn't show this error, and how it's shared among the steps is unknown.", "A random 162 steps were searched again on PET-MAD alone, about three times as hard and from another seed. In rev-vdW-DF2 its top was over 0.1 eV lower (about 14% of a typical barrier) in 24, and that much higher in 11. Only 10 of the lower ones were converged saddles that lead to the products, and those were at most 0.5 eV lower.", "As a test of the program alone, VASP made r²SCAN+rVV10 single points on the same structures for 1099 steps of smaller fragments without spin. Its barriers differed from our DFT code's by a mean 0.004 eV (0.6% of their mean size), and by at most 0.03."], "outcome": "On the lowest proposed path DFT couldn't converge this step's saddle, so the barrier is only an estimate, which may be too high or too low. The top is no stationary point: DFT relaxed it with its reacting coordinates held where PET-MAD's path was highest, and with springs on any other bond within the adsorbate that was about to part. Its distances from the slab were held too, as a first relaxation slid away from that point or was otherwise unsound. ", "reaction_energy_eV": {"rev-vdW-DF2": -0.63, "r²SCAN+rVV10": -0.93, "optB88-vdW": -0.59, "RPBE": -0.62, "range": "0.34 eV, 49% of their mean size (0.34 eV without RPBE)", "signs": "agree"}, "in_rev-vdW-DF2": {"apart": {"AlClI3*": "I to 1 Al; I to 1 Cu", "AlI3*": "Al to 1 Al and 1 Cu; I to 1 Al (×2)", "Cl*": "Cl to 1 Al and 1 Cu"}, "at_the_top": {"bonds_to_the_slab_Å": {"Al1–Al(s)": [2.65], "Al1–Cu(s)": [2.74], "I3–Al(s)": [2.69], "I4–Al(s)": [3.04, 3.08], "I5–Al(s)": [2.73]}, "own_bonds_Å": {"Al1–Cl2": 2.19, "Al1–I3": 2.82, "Al1–I4": 3.12, "Al1–I5": 2.81}, "bader_charge_e": -1.33, "bader_charges_e": {"Al1": 1.33, "Cl2": -0.79, "I3": -0.64, "I4": -0.56, "I5": -0.67}, "work_function_eV": {"clean": 4.6, "with_it": 5.01}, "d_band_centre_of_the_bonded_atoms_when_clean_eV": -3.3, "largest_move_of_a_slab_atom_Å": 0.45, "wavenumbers_cm-1": "29i 13 20 24 27 44 65 72 89 103 106 122 164 193 436"}}, "notes": ["Past the top further bonds part, to give AlI2* + Cl* + I*, so the path doesn't end at the equation's products, and any backward rate follows only from detailed balance."], "run_times": ["a search for a fragment's poses with the learned potential PET-MAD (77 atoms): 529 s on 16 vCPUs (Intel Xeon).", "a search for a step's saddles with the learned potential PET-MAD (77 atoms): 3,150 s on 16 vCPUs (AMD EPYC).", "rev-vdW-DF2 search for a saddle and its ends in our DFT code, with the learned potential PET-MAD choosing the steps (77 atoms): 8,069 s on 16 vCPUs (Intel Xeon).", "rev-vdW-DF2 relaxation of a slab in our DFT code (72 atoms): 53 s on 16 vCPUs (Intel Xeon).", "rev-vdW-DF2 single point on a slab in our DFT code, with a search for lower electronic states, 3 runs (72 to 77 atoms): 18 to 448 s each on 16 vCPUs (AMD EPYC, Intel Xeon).", "r²SCAN+rVV10 single point on a slab in our DFT code, with a search for lower electronic states, 2 runs (72 to 77 atoms): 251 to 322 s each on 16 vCPUs (Intel Xeon).", "optB88-vdW single point on a slab in our DFT code, with a search for lower electronic states, 2 runs (72 to 77 atoms): 32 to 44 s each on 16 vCPUs (AMD EPYC, Intel Xeon).", "RPBE single point on a slab in our DFT code, with a search for lower electronic states, 2 runs (72 to 77 atoms): 27 to 42 s each on 16 vCPUs (AMD EPYC, Intel Xeon).", "searches for saddles and their ends with a learned potential, and not DFT (77 atoms): 19 s on one shared H100.", "rev-vdW-DF2 relaxation of a held top in our DFT code, with the learned potential PET-MAD choosing the steps (77 atoms): 103 s on 16 vCPUs (Intel Xeon).", "rev-vdW-DF2 force constants of an adsorbate by finite differences in our DFT code (77 atoms): 393 s on 16 vCPUs (AMD EPYC)."]}